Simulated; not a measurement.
{"title": "A matched pair for the selective deposition of Ru: Ru(tmm)(CO)₃, with hexyne as the inhibitor, on TiN(100) and on SiO₂", "precursor": "Ru(tmm)(CO)₃ [tricarbonyl(trimethylenemethane)ruthenium]", "inhibitor": "hexyne [3-hexyne]", "co-reactant": "H₂ [hydrogen]", "series": ["Selective deposition: Ru(tmm)(CO)₃ [tricarbonyl(trimethylenemethane)ruthenium], after hexyne [3-hexyne], on two surfaces. The first is each member in turn, and the second is amorphous SiO₂ with 4.1 OH per nm²", "Selective deposition: each precursor, after hexyne [3-hexyne], on two surfaces. The first is bare TiN(100), and the second is amorphous SiO₂ with 4.1 OH per nm²", "Selective deposition: Ru(tmm)(CO)₃ [tricarbonyl(trimethylenemethane)ruthenium], after each inhibitor, on two surfaces. The first is bare TiN(100), and the second is amorphous SiO₂ with 4.1 OH per nm²"], "method": "Plane-wave PAW DFT, on periodic slabs. Learned potentials quenched any glass and proposed the poses and paths, and r²SCAN+rVV10 refined the lowest, so it gives the structures, bond lengths and charges. The other functionals' energies are single points on those structures, with hybrids only where the slab has a gap. A lower pose or path may exist, and only a few sorts of first reaction were searched. On a layer those were up to three sorts at what is left of the surface, and one attack on the inhibitor.", "known_errors": "Such calculations failed our test of whether they predict a measured selectivity. A kinetic rule, which we fixed beforehand, turned their energies into a call of growth on one surface, on the other, or with no selectivity. It was right for 22 of 50 published cases (44%), where always saying “no selectivity” is right for 25. Of the 25 selective cases it got 6 and had 3 backwards, and it called 9 of the other 25 selective. Where all the functionals agreed it was right for 19 of 38. On 24 further cases it got 11, as does that same guess. This tests the slabs, the energies and that rule together, and says nothing of any one energy's accuracy. The simpler comparisons of rates that are given here weren't tested themselves, and neither they nor the methods' agreement should be read as a forecast of whether or where a film grows. Each surface is one small, ideal patch, which is taken to stay as it is. A rate is that of the most reactive site that was found, however scarce, so a face with few such sites can seem as reactive as one with many. Steps, grain boundaries, dirt, later reactions, the precursor's decomposition in the gas and the growth of nuclei are left out, so a ratio of first steps' rates isn't a film's selectivity. This method's transition states missed our check against measurements: r²SCAN+rVV10 put 18 of 19, mostly of small molecules on silicon and metals, lower against the gas than experiments do, and was off by 0.38 eV on average (76% of their mean size, or 3.7 decades in a rate at 250 °C), and rev-vdW-DF2 by 0.30 eV (59%). A second check judged r²SCAN+rVV10's mean errors by pass marks that we fixed beforehand. Its measurements are mostly of small molecules, and its desorptions mostly of weakly bound ones, near 200 K. The 55 free-energy barriers to desorption from metals were 22% off, mostly too high, which passes, but is no better than guessing one value for all (rev-vdW-DF2 was 30% off, mostly too low, and misses). Without Au and Ag r²SCAN+rVV10's error is 32%, which would miss. The 31 on bare oxides and graphite were 18% off, which passes (rev-vdW-DF2 was 29% off, and misses). The 20 prefactors of desorption were 1.5 decades off, mostly too high, which only just passes, but is no better than guessing one value for all. The 16 free-energy barriers to a first reaction on metals were 26% off, mostly too low, which misses (rev-vdW-DF2 was 26% off, mostly too low, and misses). The 14 free-energy barriers to a layer's decomposition on metals were 51% off, mostly too high, which misses, and is no better than guessing one value for all (rev-vdW-DF2 was 50% off, and misses). The worst was four times too high, in a perfect layer that left its fragments no free site, and 3 more layers gave no value. The 10 chances that a precursor reacts at a collision were 4.2 decades off, too high in 8, which misses, and is no better than guessing one value for all (rev-vdW-DF2 was 4.0 decades off, too high in 8, and misses). About half of those references are our estimates from the dose that saturates a face, whereas the calculation is for its best site. The 12 chances that H₂ or CH₄ reacts at a collision with a metal were 1.6 decades off, too high in 12, which passes (rev-vdW-DF2 was 1.0 decades off, too high in 10, and passes). The 43 full layers' densities were 27% off, which misses. On metals the outcome was right for 42 of 43 molecules that react on heating, and 18 of 27 that leave whole, which misses. Another 5 of its slowest cases hadn't ended. No rate was checked for a precursor of Mo, Ru or Hf, on a native oxide, or for any precursor on a layer. The SiO₂ slab isn't in its lowest form. The values here count from the slab as it was prepared, unless they say otherwise.", "definitions": "Energies are electronic ones, in eV, with no zero-point term. A binding energy, a top and a reaction energy count from the surface and the molecule apart, and are negative where they lie lower. A reaction's top is its highest saddle, or what stands in for one, and its products may lie higher still. Its barrier is that top above the whole molecule's bound state, as it's given. No barrier was searched between that state and the gas or a path's start, so the desorption barrier is taken as the binding's size. A reaction's values are those of the site where its path was followed, and its product may lie lower at another. A table of the fastest reaction's rates takes each method's own fastest at each temperature. But on a layer each reaction's way in from the gas was followed too, and gives the top where it's the harder step. A layer's loss counts from the intact layer, with any co-reactant apart. It's that of one of the better-held molecules, so a weaker one may go sooner, and the last ones later. A method that has no value for it is given r²SCAN+rVV10's in the fates. Those and the uptakes are a freshly dosed layer's, before any co-reactant. A star marks what is bound to the surface, and ·H a molecule or ligand that has taken up a hydrogen.", "rates": {"about": "Rates are by transition-state theory, from each named method's energies on r²SCAN+rVV10's structures, with a value for each temperature. The spread is the range of the methods' logarithms. rev-vdW-DF2 and optB88-vdW are close kin, so their agreement shows little. Gases are ideal, with their translation, rigid rotation, symmetry number and spin. Calculated vibrations are r²SCAN+rVV10's harmonic ones, of the whole molecule and of the surface's light atoms that it engages. A small imaginary one counts as real, and any under 50 cm⁻¹ is raised to that. Estimated vibrations come from a rule of ours, which turns a gas's rigid motions into soft vibrations and is fitted to calculated ones, so their prefactors are only typical ones. On 919 calculated states, most of them outside that fit, it misses the free energy's thermal part by 12% on average (about 13-fold in a rate at 280 °C), and by far more with bulky ligands, so it's shifted to match a like calculated state where there is one. For a bulky precursor that is bonded or reacting on an insulator's layer, that shift instead comes from fits of ours to how tightly its structure is held, made on about 4,000 calculated states. With each face left out in turn, they miss those states' thermal part by 5% on average (about threefold in a rate at 250 °C). They're less sure in the most crowded states, and at a top that is no saddle. On a conductor's layer the same fits are used, and are less sure, since they were made on insulators. They're corrected there by half of their mean miss on the clean face, for that precursor or else for others. Every site is taken to cover 0.2 nm², to match the calculated one, to ignore its neighbours and to trap each molecule that strikes it while it's empty. Desorption follows from that by detailed balance. “At once” marks a constant over kT/h, about 10¹³ s⁻¹, where this theory fails and no spread is given. A reaction's rate is how fast an unreacted site is converted for good, if that were its only reaction. A product can fall back until its by-product leaves, or until a further step uses it up, which is assumed to take a second. Only the time that a site spends unreacted is counted, so a rate can exceed that step's. A layer's group that leaves as a molecule counts as lost only once it's in the gas. An H atom that splits off an arriving molecule on a metal is assumed not to return. The rate includes the wait for a molecule, so it can't exceed the collisions, and methods that all reach that limit may still differ on the barrier. Tunnelling, other conformers and a weakly bound molecule's free gliding are left out, so the spread isn't the whole error. These are single steps on an ideal face, and not rates of growth.", "celsius": [150, 250, 350], "pressures_Pa": {"precursor": 10, "inhibitor": 100, "co-reactant": 100}}, "surfaces": {"TiN(100)": {"is": "bare TiN(100)", "work_function_eV": {"r²SCAN+rVV10": 2.79}}, "SiO₂": {"is": "amorphous SiO₂ with 4.1 OH per nm²", "note": "This is one patch of 1.5 nm² of one glass, whose sites differ from each other and from other patches'. It has strained small rings, and hollows about 5 Å deep.", "its_form_here": "These are the values of another form of the surface, 0.02 eV below the prepared one in r²SCAN+rVV10, to which it relaxed once a molecule was taken off.", "slab's_band_edges_from_the_vacuum_eV": {"r²SCAN+rVV10": {"highest_filled": -7.92, "lowest_empty": -1.73}, "HSE06-D3(BJ)": {"highest_filled": -8.86, "lowest_empty": -1.55}}}}, "precursor_on_the_clean_surfaces": {"TiN(100)": {"cell": "1.16 nm², 104 atoms before the gas, 3×3 k-points and 540 eV", "whole_molecule": {"shortest_distances_Å": {"its C to the face's Ti": 2.13, "its O to the face's Ti": 2.13}, "its_most_stretched_bond": "C–O, by 8%", "bader_charge_of_the_bound_molecule_e": -1.15, "binding_energy_eV": {"r²SCAN+rVV10": -1.53, "rev-vdW-DF2": -1.04, "optB88-vdW": -1.26, "spread": "0.49 eV (32%)"}, "vibrations": "calculated", "desorption": {"log10_rate_constant_per_second": {"r²SCAN+rVV10": [1.7, 5.1, 7.4], "rev-vdW-DF2": [7.6, 9.9, 11.4], "optB88-vdW": [5.0, 7.8, 9.6], "spread": [5.9, 4.8, 4.0]}}}, "fastest_reaction_by_r²SCAN+rVV10_at_250_C": {"equation": "Ru(tmm)(CO)₃ → Ru(tmm)(CO)₂* + CO*", "doubts": ["Some of these results are doubtful; see the notes after them."], "sort": "scission of its Ru–CO bond", "lengths_at_its_top_Å": {"Ru–C, parting": 2.74}, "bader_charge_of_the_gas's_atoms_at_its_end_e": -1.15, "reaction_energy_eV": {"r²SCAN+rVV10": -1.75, "rev-vdW-DF2": -1.32, "optB88-vdW": -1.57, "spread": "0.43 eV (25%)"}, "vibrations": "calculated", "log10_prefactor_per_second_at_250_C": 13.1, "notes_on_the_results": {"doubts": ["By r²SCAN+rVV10 at 250 °C its product mostly falls back, so its rate rests on the assumed further step, and would be higher if that is quicker, as when its parts move apart on the metal or one of them desorbs.", "Its reaction energy is that of a lower form of the product, to which no way was calculated."]}}, "other_reactions": [{"equation": "Ru(tmm)(CO)₃ → RuC₇H₆O₃*, with new covalent bonds", "r²SCAN+rVV10": {"reaction_energy_eV": -1.32}, "notes_on_the_results": {"doubts": ["At 250 °C its product mostly falls back."]}}, {"equation": "Ru(tmm)(CO)₃ → C₇H₅O₃Ru* + H*, by C–H scission, with the H going to the face's N", "r²SCAN+rVV10": {"reaction_energy_eV": 0.11}, "notes_on_the_results": {"doubts": ["At 250 °C its product mostly falls back."]}}]}, "SiO₂": {"cell": "1.45 nm², 101 atoms before the gas, 1×1 k-points and 540 eV", "whole_molecule": {"shortest_distances_Å": {"its O to the face's H": 2.04}, "bader_charge_of_the_bound_molecule_e": 0.04, "binding_energy_eV": {"r²SCAN+rVV10": -0.86, "rev-vdW-DF2": -0.73, "optB88-vdW": -1.06, "HSE06-D3(BJ)": -0.93, "ωB97M-V": -0.89, "spread": "0.33 eV (38%)"}, "vibrations": "calculated", "desorption": {"log10_prefactor_per_second_at_250_C": 17.6, "log10_rate_constant_per_second": {"r²SCAN+rVV10": [8.8, 10.5, 11.6], "rev-vdW-DF2": [10.3, 11.7, 12.7], "optB88-vdW": [6.3, 8.5, 9.9], "HSE06-D3(BJ)": [7.9, 9.8, 11.0], "ωB97M-V": [8.4, 10.2, 11.4], "spread": [4.0, 3.2, 2.8]}}}, "fastest_reaction_by_r²SCAN+rVV10_at_250_C": {"equation": "O–H* + Ru(tmm)(CO)₃ → O–Ru(CO)₃(tmm·H)*", "doubts": ["Some of these results are doubtful; see the notes after them."], "sort": "addition of the face's O–H to its tmm ligand and its Ru", "lengths_at_its_top_Å": {"O–H, parting": 1.51, "H–C, forming": 1.3, "Ru–O, forming": 3.41}, "bader_charge_of_the_gas's_atoms_at_its_end_e": 0.73, "reaction_energy_eV": {"r²SCAN+rVV10": -1.23, "rev-vdW-DF2": -1.05, "optB88-vdW": -1.39, "HSE06-D3(BJ)": -1.19, "ωB97M-V": -1.33, "spread": "0.34 eV (28%)"}, "vibrations": "calculated", "log10_prefactor_per_second_at_250_C": 12.0, "notes_on_the_results": {"doubts": ["By r²SCAN+rVV10 at 250 °C its product mostly falls back, so its rate rests on the assumed further step, and would be higher if that is quicker.", "Its reaction energy is that of a lower form of the product, to which no way was calculated."]}}, "other_reactions": [{"equation": "Ru(tmm)(CO)₃ → Ru(tmm)(CO)₂* + CO", "doubts": ["Some of these results are doubtful; see the notes after them."], "r²SCAN+rVV10": {"reaction_energy_with_the_by_product_in_the_gas_eV": 0.93}, "notes_on_the_results": {"doubts": ["Its saddle is very loose, or another motion's."]}}]}}, "inhibitor_on_the_clean_surfaces": {"TiN(100)": {"cell": "1.16 nm², 104 atoms before the gas, 3×3 k-points and 510 eV", "whole_molecule": {"shortest_distances_Å": {"its C to the face's Ti": 2.04}, "its_most_stretched_bond": "C–C, by 9%", "bader_charge_of_the_bound_molecule_e": -0.81, "binding_energy_eV": {"r²SCAN+rVV10": -1.14, "rev-vdW-DF2": -0.75, "optB88-vdW": -0.95, "spread": "0.39 eV (34%)"}, "vibrations": "calculated", "desorption": {"log10_prefactor_per_second_at_250_C": 17.9, "log10_rate_constant_per_second": {"r²SCAN+rVV10": [4.8, 7.4, 9.0], "rev-vdW-DF2": [9.4, 11.1, 12.2], "optB88-vdW": [7.0, 9.1, 10.5], "spread": [4.6, 3.7, 3.2]}}}, "fastest_reaction_by_r²SCAN+rVV10_at_250_C": {"equation": "hexyne → C₆H₉* + H*, by C–H scission, on the face's metal atoms", "doubts": ["Some of these results are doubtful; see the notes after them."], "sort": "scission of one of its C–H bonds on the face's metal atoms", "lengths_at_its_top_Å": {"C–H, parting": 1.64}, "bader_charge_of_the_gas's_atoms_at_its_end_e": -1.1, "reaction_energy_eV": {"r²SCAN+rVV10": -0.83, "rev-vdW-DF2": -0.46, "optB88-vdW": -0.69, "spread": "0.37 eV (45%)"}, "vibrations": "calculated", "log10_prefactor_per_second_at_250_C": 13.6, "notes_on_the_results": {"doubts": ["By r²SCAN+rVV10 at 250 °C its H could return within a second, so its rate holds only if that H is carried off.", "Its reaction energy is that of a lower form of the product, to which no way was calculated."]}}, "other_reactions": [{"equation": "hexyne → C₆H₁₀*, with new covalent bonds", "r²SCAN+rVV10": {"reaction_energy_eV": -0.85}, "notes_on_the_results": {"doubts": ["At 250 °C its product mostly falls back."]}}, {"equation": "hexyne → C₆H₉* + H*, by C–H scission, with the H going to the face's N", "r²SCAN+rVV10": {"reaction_energy_eV": -0.33}, "notes_on_the_results": {"doubts": ["At 250 °C its product mostly falls back."]}}]}}, "inhibitor_layers": {"TiN(100)": {"form": "a layer of C₆H₉ from hexyne, held by C–Ti bonds (hexyne → C₆H₉* + ½ H₂)", "doubts": ["Some of these results are doubtful; see the notes after them."], "molecules_in_the_cell": 5, "molecules_per_nm2": 2.8, "height_Å": 5.1, "bonds_to_the_face": {"C–Ti": {"for_each_molecule": 2.0, "mean_Å": 2.38}}, "share_of_the_face_hidden_from_above": 0.89, "widest_opening_from_above_Å": 1.5, "widest_opening_with_one_missing_Å": 4.6, "energy_of_adding_the_first_eV": {"r²SCAN+rVV10": -0.92, "rev-vdW-DF2": -0.7, "optB88-vdW": -0.86, "spread": "0.22 eV (24%)"}, "notes_on_the_results": {"doubts": ["The program warned of the cell with 1 molecule (density in vacuum).", "The program warned of the cell with 2 molecules (density in vacuum).", "The program warned of the cell with 3 molecules (density in vacuum).", "The program warned of the cell with 4 molecules (density in vacuum).", "The program warned of the cell with 5 molecules (density in vacuum).", "The program warned of the cell with 6 molecules (density in vacuum).", "The program warned of the layer with a hole (density in vacuum)."]}}, "SiO₂": {"form": "a layer of C₆H₁₁ from hexyne, held by C–O bonds, in place of some of the face's H (hexyne + H* → C₆H₁₁*)", "doubts": ["Some of these results are doubtful; see the notes after them."], "molecules_in_the_cell": 5, "molecules_per_nm2": 3.4, "height_Å": 4.4, "bonds_to_the_face": {"C–O": {"for_each_molecule": 1.0, "mean_Å": 1.39}}, "share_of_the_face_hidden_from_above": 0.94, "widest_opening_from_above_Å": 1.2, "widest_opening_with_one_missing_Å": 4.1, "face's_protons_left_in_the_cell": {"O–H": 1}, "energy_of_adding_the_first_eV": {"r²SCAN+rVV10": -1.68, "rev-vdW-DF2": -1.61, "optB88-vdW": -1.79, "HSE06-D3(BJ)": -1.78, "ωB97M-V": -1.64, "spread": "0.18 eV (11%)"}, "notes_on_the_results": {"doubts": ["By r²SCAN+rVV10 this form wouldn't be taken up in 100 s at 100 Pa and then stay for a second, between 100 and 300 °C, so the layer may not form.", "The layer with a hole lies 0.3 eV above the best packing of as many molecules, and one of its face's atoms is 1.6 Å from its place on the clean face. So the hole may be more reactive than a site that was never filled."]}}}, "precursor_on_a_full_layer": {"TiN(100)": {"cell": "1.78 nm², with 235 atoms in the slab and its layer, 2×2 k-points and a cutoff of 540 eV", "not_searched": ["No attack on the inhibitor was searched, since none of the usual sorts suits it and this precursor.", "The clean face's reaction Ru(tmm)(CO)₃ → C₇H₅O₃Ru* + H*, by C–H scission, with the H going to the face's N wasn't searched here.", "The clean face's reaction Ru(tmm)(CO)₃ → RuC₇H₆O₃*, with new covalent bonds wasn't searched here."], "whole_molecule": {"shortest_distances_Å": {"its O to the face's Ti": 2.5}, "height_of_its_Ru_above_the_undisturbed_layer's_highest_heavy_atom_Å": 0.6, "bader_charge_of_the_bound_molecule_e": -0.04, "binding_energy_eV": {"r²SCAN+rVV10": -0.59, "rev-vdW-DF2": -0.39, "optB88-vdW": -0.66, "spread": "0.27 eV (46%)"}, "vibrations": "estimated", "desorption": {"log10_prefactor_per_second_at_250_C": 18.0, "log10_rate_constant_per_second": {"r²SCAN+rVV10": [11.8, 13.0, "at once"], "rev-vdW-DF2": ["at once", "at once", "at once"], "optB88-vdW": [11.0, 12.4, "at once"]}}}}, "SiO₂": "It wasn't calculated, since this layer isn't shown to stay at any of these temperatures, by any of the methods."}, "precursor_on_a_layer_with_one_molecule_missing": {"TiN(100)": "Its search failed, or found no lasting reaction though the full layer's did, so no value is given.", "SiO₂": "It wasn't calculated, since this layer isn't shown to stay at any of these temperatures, by any of the methods."}, "comparison": {"about": "These are calculated steps on ideal slabs, and no forecast of whether or where a film grows, even where the methods agree. A rule that we built on such steps called 22 of 50 published cases of selective deposition rightly (44%), where always saying “no selectivity” gets 25. What follows comes from the same states as the rates above. The precursor's uptake is how often an empty site gains it for at least a second. Where the bound molecule stays that long, every collision is assumed to count, less any that a calculated saddle before that state turns back. Otherwise it's the collisions times the chance of its likeliest reaction that leaves its central atom there. It has a range where a product can fall back or carry that atom off, or where the whole molecule, if it ignored its neighbours, would fill most sites but leaves within a second, as the further step that uses that state up takes a second or no time. Where r²SCAN+rVV10 has a by-product leave within that second, its calculated exit is the further step, and gives no range. By our own criterion the inhibitor stays where a lone molecule takes the layer's form within 100 s at 100 Pa, and then can't return to the gas within a second. A form that loses an H to a metal, or an acidic one to a bare metallic nitride's N or a metal's adsorbed O (whose hop to the metal is assumed), stays instead unless it's over 0.2 eV uphill in free energy, with that H adsorbed or gone as H₂ at 0.1 Pa, and always where we lack the H's energy. The layer is then taken to be complete, unless heat removes one of its molecules, or takes one over the top of a scission on a metal (other than a β hydrogen's), within a second, which may only thin it, and the precursor then has no rate. Nor has it where a form that wouldn't last crosses such a top, or loses one of two fragments other than H, sooner than it returns to the gas. Otherwise, where no form stays the surface is taken to be clean, though a few molecules may still break there, and where only another form does, whose layer wasn't calculated, the precursor has no rate. A layer is full by our own cut-off on what a further molecule gains, and a missing molecule's site is as it was before the inhibitor came. Further bonds, cross-links and reactions of a molecule's leftover ligands are left out, and only a few sorts of loss were searched. A form that has given off a by-product is assumed not to return, though on a hydroxylated oxide it might, by taking a neighbouring OH's proton.", "the_inhibitor's_fate": {"TiN(100)": {"note": "These leave out its decomposition, which has no calculated rate.", "r²SCAN+rVV10": ["stays unless it decomposes", "stays unless it decomposes", "stays unless it decomposes"], "rev-vdW-DF2": ["reacts too slowly to stay", "reacts too slowly to stay", "stays but may not fill its layer"], "optB88-vdW": ["stays unless it decomposes", "stays unless it decomposes", "stays unless it decomposes"]}, "SiO₂": {"r²SCAN+rVV10": ["reacts too slowly to stay", "reacts too slowly to stay", "reacts too slowly to stay"], "rev-vdW-DF2": ["reacts too slowly to stay", "reacts too slowly to stay", "reacts too slowly to stay"], "optB88-vdW": ["reacts too slowly to stay", "reacts too slowly to stay", "reacts too slowly to stay"], "HSE06-D3(BJ)": ["reacts too slowly to stay", "reacts too slowly to stay", "reacts too slowly to stay"], "ωB97M-V": ["reacts too slowly to stay", "reacts too slowly to stay", "reacts too slowly to stay"]}}, "log10_of_the_precursor's_uptake_on_TiN(100)_over_that_on_SiO₂": {"without the inhibitor": {"r²SCAN+rVV10": [7.6, "6.8 to 8.0", "3.2 to 9.5"], "rev-vdW-DF2": ["5.3 to 7.1", "2.6 to 7.3", "0.3 to 8.0"], "optB88-vdW": [4.2, "1.8 to 5.7", "-0.4 to 6.8"], "spread": [3.4, 5.0, 3.6]}}, "at_250_C": {"the inhibitor": "By r²SCAN+rVV10, on TiN(100) the inhibitor stays unless it decomposes, and on SiO₂ it reacts too slowly to stay. On TiN(100) the layer's form lasts only if the H that it loses is carried off. On TiN(100) no rate is given for the layer's loss by heat or H₂. By rev-vdW-DF2, on TiN(100) it reacts too slowly to stay.", "without the inhibitor": "By r²SCAN+rVV10, on TiN(100) the precursor is taken up by reacting (Ru(tmm)(CO)₃ → Ru(tmm)(CO)₂* + CO*), at about 10^3 s⁻¹, or at about 10^4 s⁻¹ if the product of another path (Ru(tmm)(CO)₃ → RuC₇H₆O₃*, with new covalent bonds), which can fall back, is used up at once. On SiO₂ the precursor is taken up by reacting (O–H* + Ru(tmm)(CO)₃ → O–Ru(CO)₃(tmm·H)*), at about 10^-4 s⁻¹. Its calculated uptake is at least tenfold faster on TiN(100) by all 3 methods."}}, "run_times": {"about": "Measured hours of all the calculations that this pair draws on, most of which other records share. A card is a GPU.", "programs": ["dft", "dft", "PET-MAD-S 1.6.0", "simple-dftd3 1.7"], "r²SCAN+rVV10": {"core_hours": 1563.26}, "rev-vdW-DF2": {"core_hours": 122.98}, "optB88-vdW": {"core_hours": 126.52}, "HSE06-D3(BJ)": {"core_hours": 1.45, "card_hours": 0.14}, "ωB97M-V": {"core_hours": 5.39, "card_hours": 0.28}, "searches, and other runs": {"core_hours": 509.85, "card_hours": 0.24}}}